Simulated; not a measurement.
{"formula": "La4Pd2Au5", "space_group": "P2/m", "property": "relaxed structure and formation energy", "method": {"name": "r²SCAN", "program": "dft", "known_error": "On alloys and other crystals with few anions or none in our tests, it missed measured formation enthalpies by 0.05 eV per atom and volumes by 1.5% on average. Its competing phases and elements may have used any of our builds. Put on one zero, their energies agreed within 0.13 meV per atom in nine of ten, but about one magnetic run in fifty ended in another state."}, "notes": ["A learned potential took the relaxation's first steps, and DFT finished it. No distortion of lower symmetry was looked for, except any that an order of spins or orbitals brings, so the crystal may be unstable against one.", "The values with spin–orbit coupling rest on a further run, with no atom moved. All the others leave it out.", "The hull is built from a list of measured and predicted phases of these elements, in the same method. Most of those were relaxed by a learned potential and then loosely by DFT, which in a few left the potential's cell as it was.", "In our tests the cohesive energies of 22 transition metals missed by 0.4 eV per atom on average, and a compound carries its elements' errors in proportion.", "The states at the Fermi level are averaged over about 0.1 eV.", "A label such as La1 counts that element's sites, in the structure's order.", "The formation energy is relative to double hcp La, fcc Pd (ferromagnetic in r²SCAN, unlike the real metal; the moments lower that metal by about 10 meV per Pd atom) and fcc Au.", "Our list of phases has no other structure of this formula, so none was compared."], "structure": {"cell": {"a": 7.515, "b": 3.955, "c": 9.124, "beta": 91.48}, "sites": [["La", "2m", 0.2464, 0, 0.6114], ["La", "2m", 0.2846, 0, 0.144], ["Pd", "2n", 0.4436, 0.5, 0.36], ["Au", "1b", 0, 0.5, 0], ["Au", "2n", 0.0758, 0.5, 0.3552], ["Au", "2n", 0.3497, 0.5, 0.8821]], "relaxed_in": "r²SCAN", "before_relaxation": {"source": "a calculated one from the Alexandria database", "space_group": "P2/m", "cell": {"a": 7.686, "b": 3.946, "c": 9.017, "beta": 91.89}, "sites": [["La", "2m", 0.2497, 0, 0.6038], ["La", "2m", 0.2852, 0, 0.1406], ["Pd", "2n", 0.4289, 0.5, 0.3615], ["Au", "1b", 0, 0.5, 0], ["Au", "2n", 0.0642, 0.5, 0.3462], ["Au", "2n", 0.3524, 0.5, 0.8769]]}}, "values": {"formation_energy_eV_per_atom": -0.865, "energy_above_hull_meV_per_atom": 32, "cohesive_energy_eV_per_atom": 4.6, "band_gap_eV": 0.0, "states_at_fermi_level_per_eV_per_atom": 0.63, "unenhanced_sommerfeld_coefficient_mJ_per_K2_per_mol_of_atoms": 1.49, "density_g_per_cm3": 10.74, "volume_Å3_per_atom": 24.65, "magnetic_order": "none", "formation_energy_with_spin_orbit_eV_per_atom": -0.87, "band_gap_with_spin_orbit_eV": 0.0, "states_at_fermi_level_with_spin_orbit_per_eV_per_atom": 0.64, "dimensions_of_bonding": 3, "is_polar": false, "nearest_neighbours_Å": {"Pd–Pd": 2.67, "Pd–Au": 2.73, "Au–Au": 2.87, "La–Pd": 3.02}, "neighbours": {"La1": "4 Pd (2 at 3.06 and 2 at 3.40 Å), 6 Au (2 at 3.15, 2 at 3.24 and 2 at 3.30 Å) and 2 La at 3.96 Å", "La2": "2 Pd at 3.02 Å, 8 Au at 3.15 to 3.40 Å and 2 La at 3.96 Å", "Pd": "1 Pd at 2.67 Å, 2 Au at 2.73 and 2.76 Å and 6 La (2 at 3.02, 2 at 3.06 and 2 at 3.40 Å)", "Au1": "4 Au (2 at 2.87 and 2 at 3.28 Å) and 4 La at 3.17 Å", "Au2": "1 Pd at 2.76 Å, 2 Au at 2.90 and 3.28 Å and 6 La (2 at 3.15, 2 at 3.20 and 2 at 3.30 Å)", "Au3": "1 Pd at 2.73 Å, 2 Au at 2.87 and 3.08 Å and 6 La (2 at 3.15, 2 at 3.24 and 2 at 3.40 Å)"}, "lowest_mixture_of_other_formulas": [{"formula": "LaPdAu", "space_group": "P-62m", "share_of_atoms": 0.545, "formation_energy_eV_per_atom": -0.896, "structure_is_by_analogy": true}, {"formula": "La3Au4", "space_group": "R-3", "share_of_atoms": 0.318, "formation_energy_eV_per_atom": -0.904, "structure_is_by_analogy": true}, {"formula": "LaAu2", "space_group": "Imma", "share_of_atoms": 0.136, "formation_energy_eV_per_atom": -0.883, "structure_is_from": "the Materials Project"}], "energy_above_that_mixture_meV_per_atom": 32}, "notes_on_the_results": {"notes": ["The relaxed crystal is itself among the listed phases, one from Alexandria.", "No lower state came from starting with parallel or opposed spins."]}, "run_times": {"relaxation_and_ground_state": ["The learned potential PET-MAD, first guess at the structure, which DFT may not use (11 atoms): 11 s on 4 vCPUs (AMD EPYC).", "r²SCAN single point, 4 runs (11 atoms): from 18 s (120 k-points, light settings) to 22 s (36 k-points, spin-polarised) on 4 vCPUs (AMD EPYC), summing to 79 s.", "r²SCAN single point, 9 runs: from 8 s (11 atoms, 120 k-points, spin-polarised, light settings) to 25 s (22 atoms, 60 k-points, spin-polarised, light settings) on 16 vCPUs (AMD EPYC), summing to 2.2 min.", "r²SCAN relaxation (11 atoms, 140 k-points, 6 steps): 23 s on 16 vCPUs (AMD EPYC).", "r²SCAN single point with band energies (11 atoms, 168 k-points, bands at 251 k-points): 22 s on 16 vCPUs (AMD EPYC).", "r²SCAN single point with density of states (11 atoms, 72 k-points, 576-point k-mesh for the density of states): 14 s on 16 vCPUs (AMD EPYC).", "r²SCAN+SOC single point with density of states (11 atoms, 72 k-points, 576-point k-mesh for the density of states): 70 s on 16 vCPUs (AMD EPYC).", "Together these used 76 vCPU-minutes."]}}